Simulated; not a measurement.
{"formula": "Pd6Zn2B", "space_group": "Fm-3m", "property": "optical response and colour of a metal", "method": {"name": "r²SCAN", "program": "dft", "known_error": "In our tests on 21 metals, its reflectance near 633 nm missed the measured one by 4 percentage points in the median, but by 19 to 28 in copper, TiN and AuAl₂, and in an earlier test by 38 in VN."}, "notes": ["The spectrum is that of independent particles, without local fields or spin–orbit coupling. The free electrons' damping isn't calculated, but taken as 0.1 eV. The transitions between bands are smeared by 0.1 eV, and their lifetimes, which would smooth peaks and dips, are left out.", "A reflectance is a flat surface's at normal incidence, and the colour is that of its mirror reflection in daylight. They and ε are means over polarisations. The film is free-standing and has that mean ε, and the sunlight is AM1.5G. The sphere is far smaller than the wavelength, and a value for a range is a mean over photon energy. The dip is the lowest clear local minimum from 390 to 750 nm, and its place is only rough.", "The lowest plasmon is taken as the first energy at which ε₁ rises through zero with an ε₂ under 2, or under 5 if that zero is sharp."], "values": {"unscreened_plasma_energy_of_free_electrons_eV": 4.5, "lowest_plasmon_eV": null, "interband_onset_eV": null, "reflectance_percent": {"450 nm": 59, "550 nm": 68, "633 nm": 69, "650 nm": 68}, "permittivity_at_633_nm": {"ε1": -13, "ε2": 28}, "dip_in_reflectance": {"wavelength_nm": 720, "reflectance_percent": 65}, "interband_ε2": {"0.5 eV": 22, "0.75 eV": 20, "1 eV": 25, "1.25 eV": 58, "1.5 eV": 40, "2 eV": 25, "3 eV": 8.6, "5 eV": 5.9}, "plasmonic_quality_−ε1/ε2_at_633_nm": 0.48, "colour_CIELAB": {"L*": 86, "a*": -1, "b*": 7, "C*": 7}, "sunlight_absorbed_by_an_opaque_piece_percent": 36, "daylight_through_a_10_nm_film_percent": 22, "absorption_of_a_small_sphere_in_water_um2_per_um3": {"400 to 700 nm": 19, "700 to 1350 nm": 3.2}, "mean_interband_ε2_from_800_to_2500_nm": 34}, "structure": {"cell": {"a": 7.966}, "sites": [["Pd", "24e", 0.2561, 0, 0], ["Zn", "8c", 0.25, 0.25, 0.25], ["B", "4a", 0, 0, 0]], "relaxed_in": "r²SCAN", "starting_structure": "a calculated one from the Alexandria database"}, "ground_state": {"method": "r²SCAN", "program": "dft", "energy_above_hull_meV_per_atom": 2, "magnetic_order": "none"}, "notes_on_the_results": {"notes": ["The mean ε₁ first rises through zero at 0.78 eV, but with an ε₂ of 24 that is too damped to count as a plasmon. The mean ε has no plasmon up to 24 eV.", "Up to 8 eV, the mean ε₂ of the transitions between bands has local peaks of 65 at 1.3 eV and 6.8 at 4.8 eV. It is already over 1 at 0.3 eV, the lowest energy that is looked at, so no onset is given.", "Between 0.5 and 5 eV, a small sphere of it in water absorbs with its most prominent peak at 3.64 eV, where its cross-section for each volume is 61 μm² per μm³ and ε is −1.8 + 5.9i. The sphere's plasmon needs ε₁ near −3.5 and a small ε₂."]}, "run_times": {"this_property": ["r²SCAN single point with independent-particle optics (9 atoms, 8×8×8 k-mesh, 70 empty bands, k·p interpolation between the k-points): 5.5 min on 4 vCPUs (AMD EPYC)."]}}